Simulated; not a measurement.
{"formula": "KTe3O6F", "space_group": "R-3", "property": "relaxed structure and formation energy", "method": {"name": "r²SCAN", "program": "our DFT code", "known_error": "On oxides and halides in our tests, it missed measured formation enthalpies by 0.07 eV per atom and volumes by 1% on average. Its competing phases and elements may have used one too. Put on one zero, their energies agreed within 0.13 meV per atom in nine of ten, but about one magnetic run in fifty ended in another state."}, "notes": ["A learned potential took the relaxation's first steps, and DFT finished it. No distortion of lower symmetry was looked for, except any that an order of spins or orbitals brings, so the crystal may be unstable against one.", "The values with spin–orbit coupling rest on a further run, with no atom moved. All the others leave it out. In our tests on six compounds, our DFT code and VASP differed by 0.01 eV per atom on average in the coupling's effect on the formation energy.", "The hull is built from a list of measured and predicted phases of these elements, in the same method. Most of those were relaxed by a learned potential and then loosely by DFT, which in a few left the potential's cell as it was.", "A label such as O1 counts that element's sites, in the structure's order.", "The formation energy is relative to bcc K, trigonal Te, O₂ molecules and F₂ molecules.", "Our list of phases has no other structure of this formula, so none was compared.", "The gap in r²SCAN is typically 20 to 30% too narrow, by our tests."], "structure": {"cell": {"a": 9.461, "c": 14.125}, "sites": [["K", "6c", 0, 0, 0.1541], ["Te", "18f", 0.018, 0.2649, 0.6291], ["O", "18f", 0.0343, 0.4749, 0.6213], ["O", "18f", 0.0363, 0.5705, 0.9204], ["F", "6c", 0, 0, 0.3431]], "relaxed_in": "r²SCAN", "before_relaxation": {"source": "a measured one from the Crystallography Open Database", "space_group": "R-3", "cell": {"a": 9.486, "c": 13.774}, "sites": [["K", "6c", 0, 0, 0.15], ["Te", "18f", 0.0183, 0.265, 0.6289], ["O", "18f", 0.0336, 0.4736, 0.6223], ["O", "18f", 0.0384, 0.572, 0.9183], ["F", "6c", 0, 0, 0.3474]]}}, "values": {"formation_energy_eV_per_atom": -1.418, "energy_above_hull_meV_per_atom": 0, "cohesive_energy_eV_per_atom": 3.74, "band_gap_eV": 3.68, "gap_is_direct": false, "least_direct_gap_eV": 3.7, "density_g_per_cm3": 4.89, "volume_Å3_per_atom": 16.59, "magnetic_order": "none", "formation_energy_with_spin_orbit_eV_per_atom": -1.402, "band_gap_with_spin_orbit_eV": 3.63, "least_direct_gap_with_spin_orbit_eV": 3.66, "dimensions_of_bonding": 3, "is_polar": false, "nearest_neighbours_Å": {"Te–O": 1.9, "Te–F": 2.46, "K–F": 2.67}, "neighbours": {"K": "1 F at 2.67 Å and 6 O (3 at 2.86 and 3 at 2.92 Å) [3 more O at 3.58 Å]", "Te": "4 O at 1.90 to 2.17 Å and 1 F at 2.46 Å", "O1": "2 Te at 1.92 and 2.07 Å (131° apart) and 1 K at 2.92 Å", "O2": "2 Te at 1.90 and 2.17 Å (104° apart) and 1 K at 2.86 Å", "F": "3 Te at 2.46 Å and 1 K at 2.67 Å"}, "lowest_mixture_of_other_formulas": [{"formula": "TeO2", "space_group": "P4_32_12", "share_of_atoms": 0.545, "formation_energy_eV_per_atom": -1.056, "structure_is_from": "the Materials Project"}, {"formula": "KTeO2F", "space_group": "P2_1/c", "share_of_atoms": 0.455, "formation_energy_eV_per_atom": -1.829, "structure_is_from": "the Materials Project"}], "energy_above_that_mixture_meV_per_atom": -10}, "measured": ["Measured at an unlisted temperature: a = 9.486 Å and c = 13.774 Å (Laval et al., Solid State Sciences 4, 549, 2002; COD 1531691). The relaxed volume is 2.0% larger. In the measured cell, the relaxed fractional coordinates put every atom within 0.06 Å of its measured place.", "Measured: volume 16.26 Å³/atom (diffraction)."], "notes_on_the_results": {"notes": ["Through its 4 O and 1 F, Te shares an edge with 1 Te, and corners with 4 Te (Te–O/F–Te 118 to 131°). That count leaves out K.", "The relaxed crystal is itself among the listed phases, one from the Materials Project, and the Materials Project or the COD lists a sample in its space group.", "No moments survive from a start with parallel spins.", "The band gap is indirect, from the zone-boundary point k = (0, 0, 1.5) to a point near k = (0.15, 0.16, 0). The least direct gap lies at the zone-boundary point k = (0, 0, 1.5). Here k is in the reciprocal axes of the conventional cell."]}, "run_times": {"relaxation_and_ground_state": ["Our DFT code, r²SCAN single point, 2 runs (22 atoms): 9 s (3×3×3 k-mesh) and 23 s (32 k-points, spin-polarised) on 4 vCPUs (AMD EPYC).", "Our DFT code, r²SCAN single point (22 atoms, 5×5×5 k-mesh): 9 s on 16 vCPUs (AMD EPYC).", "Our DFT code, r²SCAN relaxation (22 atoms, 32 k-points, 8 steps): 9 s on 16 vCPUs (AMD EPYC).", "Our DFT code, r²SCAN single point with band energies (22 atoms, 32 k-points, bands at 48 k-points): 10 s on 16 vCPUs (AMD EPYC).", "Our DFT code, r²SCAN single point with band energies, 2 runs (22 atoms, 32 k-points): 15 s (bands at 15 k-points) and 18 s (bands at 18 k-points) on 4 vCPUs (AMD EPYC).", "Our DFT code, r²SCAN+SOC single point with band energies (22 atoms, 3×3×3 k-mesh, bands at 9 k-points): 14 s on 16 vCPUs (AMD EPYC).", "Together these used 16 vCPU-minutes."]}}